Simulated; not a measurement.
{"material": "amorphous SiO₂/largely crystalline HfO₂ with an oxide layer of 75% Sn and 25% Sr", "family": "dipole layers between amorphous silica and largely crystalline hafnia", "design": {"dopant": "Sr", "codopant": "Sn", "share": 75}, "added_cations_1e14_per_cm2": {"Sn": 5.44, "Sr": 1.81}, "method": "Learned potentials made this structure. NEP89 quenched the two films, and PET-MAD relaxed them, and then, with every mass set to 25 u, melted the middle of the stack at 5000 K, held it at 3200 K for 4.5 ps, cooled it to 1400 K in 9 ps and then to 100 K, and relaxed it. r²SCAN at 500 eV (PAW, Γ point, dipole correction) then relaxed it for up to 12 steps, towards 0.12 eV/Å. Atoms tagged 0 stayed where the potentials put them, and those tagged 2 moved as one body. The undoped stacks' and crystalline oxides' values were calculated beforehand in the DFT code, with the same PAW files. A threshold shift is the vacuum step of a blank, which is the same stack with a layer of HfO₂, less this stack's.", "check_against_measurements": "This method missed its check: for six elements, differences between mean shifts were 0.32 V off, where 0.25 was allowed and predicting no change gives 0.44. That supports a large change's direction, and not its size. The other quantities are unchecked. No measured shift was compared for Sn. Measured with Sr alone, in other stacks: the most negative of five caps of unknown dose (Kirsch et al., Applied Physics Letters, 2008), whose shifts were 0.25 to 0.6 V in size (Sivasubramani et al., VLSI Symposium 2007).", "limits": "There is no silicon channel, gate metal or fixed charge, and the layer was put at the interface by hand. The potentials have no explicit long-range electrostatics. PET-MAD's energies favour large dipoles more than r²SCAN's do, so it probably exaggerates differences between layers. The slab's free faces can set its gap. The melt's height is fixed by an assumed volume for each oxide, which the added thickness mostly repeats.", "note": "This is one small glass. Its step scatters from glass to glass by 0.6 to 1.2 V, depending on the layer, so only the mean of many is a prediction. A state's shares are as the DFT code divides it among the atoms, and another division would give other shares.", "zero_of_the_shifts": "The blank only adds HfO₂ to HfO₂, which should shift nothing, yet its vacuum step lies 0.26 ± 0.05 V from that of the stack with no layer, for an unknown cause. So the zero of these shifts is unsure by about that much, and those from the blank were mostly more negative than the measured ones.", "threshold_shift_of_all_cells_V": {"mean": -0.288, "standard_error": 0.073, "cells": 123, "mean_from_the_stack_with_no_layer": -0.022}, "left_out_of_the_mean_because": "the gap was under 0.2 eV", "r2SCAN": {"vacuum_step_hafnia_less_silica_eV": -1.113, "slab_gap_eV": 0.006, "highest_filled_state_shares": {"Si": 0.0, "O": 0.94, "Hf": 0.03, "Sn": 0.02, "Sr": 0.0}, "lowest_empty_state_shares": {"Si": 0.0, "O": 0.91, "Hf": 0.03, "Sn": 0.05, "Sr": 0.0}, "threshold_shift_V": -0.283, "largest_force_left_eV_per_angstrom": 0.076, "dopants": {"Sn": {"effective_coordination_number": 4.52, "oxygen_bond_angstrom": 2.048, "share_of_its_oxygens_on_Si": 0.29, "share_of_its_oxygens_on_Hf": 0.57}, "Sr": {"effective_coordination_number": 5.94, "oxygen_bond_angstrom": 2.496, "share_of_its_oxygens_on_Si": 0.08, "share_of_its_oxygens_on_Hf": 0.92}}, "Si_O_Si_bridges": 45, "oxygens_on_one_Si": 6, "O_O_bonds": 0}, "structure_from_the_learned_potentials": {"cell_angstrom": [10.5, 10.5, 29.0], "elements": "Si O O Si O O O O O O O O O O Si O O O O Si O Si O Si O O O Si O O Si O Si Si O O O O O Si O O Si Si Si Si Si O O O O O O Si Si O O O Si Si Si Si O O O O O O Si Si O O O O Hf O O Hf Hf O O Hf O O O O O Hf Hf O O Hf Hf O O Hf O O O O O Hf O O O Hf Hf Hf O O Hf O O O Hf O O O O O O O O Hf O Hf Hf Hf Hf O O O O O O O O Hf Hf Hf Hf O O O Sn O O Sn Sn Sr Sr Sn O O O O O O O Sn O O O Sn O O", "tags": "1001111100110100100000001010110110011001000101000001100100111100111110012212212222211111122211212111212122211212122211221122112121112212122211111111111111111111111111", "positions_angstrom": [[5.542, 5.35, 9.909], [6.033, 1.217, 6.237], [3.886, 8.082, 8.552], [2.921, 5.321, 11.688], [1.144, 1.142, 11.814], [10.468, 6.684, 11.615], [10.238, 0.234, 9.81], [6.636, 4.166, 10.23], [4.447, 2.524, 7.963], [1.002, 2.716, 5.2], [3.286, 2.154, 12.868], [7.798, 2.081, 11.224], [8.086, 0.843, 7.922], [1.395, 7.884, 9.627], [3.244, 1.565, 8.493], [6.092, 9.52, 7.769], [1.48, 4.516, 11.539], [9.304, 9.105, 7.971], [6.905, 5.936, 5.965], [1.547, 9.244, 5.804], [5.449, 5.414, 8.216], [9.769, 4.477, 8.432], [0.288, 3.91, 7.332], [2.596, 6.413, 5.926], [6.317, 0.188, 12.226], [10.462, 9.365, 5.524], [7.837, 10.092, 10.152], [6.982, 0.121, 6.939], [1.083, 5.311, 14.4], [4.031, 4.98, 10.541], [2.14, 1.703, 5.814], [9.159, 4.355, 11.507], [2.596, 4.809, 14.591], [4.805, 9.402, 8.74], [7.857, 9.764, 5.87], [8.904, 3.328, 9.17], [2.551, 6.919, 11.702], [8.753, 5.523, 7.742], [1.642, 5.239, 5.328], [2.748, 1.328, 11.597], [5.622, 3.816, 6.064], [9.032, 7.354, 5.908], [8.516, 5.862, 6.178], [7.733, 0.488, 11.508], [4.952, 2.414, 6.412], [0.06, 0.021, 11.42], [9.152, 8.893, 6.336], [4.192, 6.049, 5.907], [2.104, 0.169, 5.262], [2.278, 7.878, 5.222], [9.487, 4.816, 5.317], [2.931, 1.897, 10.059], [0.771, 9.116, 11.79], [5.515, 5.344, 6.58], [2.284, 7.912, 8.304], [5.344, 9.442, 10.215], [2.138, 6.531, 7.482], [2.01, 1.713, 7.451], [8.901, 10.338, 8.952], [1.196, 7.681, 11.218], [0.032, 5.156, 11.104], [8.064, 3.508, 10.557], [3.814, 0.082, 8.33], [1.738, 9.137, 7.407], [0.146, 5.254, 9.506], [8.404, 7.219, 15.952], [3.451, 4.938, 13.186], [3.562, 10.436, 11.712], [5.032, 9.758, 11.753], [0.465, 4.179, 5.742], [3.65, 2.209, 5.465], [4.895, 8.47, 12.654], [7.379, 10.099, 23.734], [2.131, 3.088, 23.751], [5.592, 8.887, 18.863], [2.131, 10.093, 23.739], [4.574, 6.585, 23.8], [2.476, 8.247, 19.525], [6.004, 3.088, 22.26], [9.818, 3.092, 23.797], [7.378, 3.096, 23.727], [0.758, 10.094, 22.267], [9.82, 6.596, 23.791], [2.444, 8.514, 15.444], [9.164, 0.182, 12.272], [0.95, 9.912, 20.192], [5.331, 2.78, 15.008], [7.324, 1.301, 19.549], [8.947, 3.579, 17.656], [2.131, 6.596, 23.75], [4.575, 3.083, 23.795], [0.76, 3.095, 22.276], [1.757, 4.985, 19.638], [8.994, 0.081, 19.865], [10.144, 4.843, 21.982], [8.321, 8.916, 14.955], [2.167, 8.341, 21.788], [4.685, 10.497, 15.253], [8.152, 8.374, 18.578], [0.116, 2.434, 17.593], [7.415, 8.343, 21.782], [9.892, 8.867, 19.26], [10.142, 8.344, 21.976], [5.738, 2.578, 19.992], [2.17, 4.846, 21.794], [8.673, 8.344, 23.364], [3.423, 1.336, 23.373], [0.123, 1.353, 19.406], [6.092, 6.986, 19.313], [7.417, 4.851, 21.778], [6.147, 1.284, 16.287], [4.574, 10.086, 23.798], [3.242, 6.378, 19.653], [9.82, 10.094, 23.79], [8.67, 1.343, 23.362], [7.414, 1.344, 21.776], [10.248, 9.093, 15.15], [8.846, 5.48, 18.207], [10.143, 1.347, 21.978], [4.887, 1.337, 21.976], [7.348, 2.364, 17.493], [1.364, 4.749, 17.694], [4.892, 4.84, 21.985], [3.423, 8.335, 23.373], [0.82, 3.19, 20.205], [2.105, 2.837, 17.354], [8.67, 4.843, 23.365], [4.061, 1.365, 19.172], [6.005, 10.089, 22.265], [2.102, 1.211, 18.646], [3.807, 8.367, 17.861], [1.05, 8.229, 17.993], [2.167, 1.348, 21.788], [4.891, 8.337, 21.982], [5.779, 0.451, 18.127], [7.38, 6.595, 23.744], [10.287, 10.346, 17.807], [0.761, 6.594, 22.273], [6.01, 6.59, 22.27], [3.426, 4.837, 23.378], [7.424, 6.756, 17.618], [0.724, 6.796, 20.112], [3.83, 9.867, 19.766], [6.146, 8.48, 16.876], [6.23, 7.012, 12.797], [5.342, 7.049, 14.748], [1.886, 0.98, 15.824], [3.536, 1.616, 14.792], [5.527, 4.943, 15.124], [0.19, 6.452, 16.335], [5.136, 4.815, 19.086], [10.363, 3.433, 14.214], [8.885, 2.598, 19.506], [7.511, 0.175, 15.446], [9.344, 4.12, 15.765], [7.756, 8.179, 13.228], [6.06, 6.618, 10.765], [2.314, 3.265, 15.16], [6.354, 10.123, 20.276], [4.372, 8.453, 15.854], [6.497, 5.124, 13.408], [3.195, 3.471, 19.071], [6.306, 5.146, 16.912], [1.135, 9.721, 16.43], [4.081, 2.002, 17.155], [3.617, 5.322, 15.729]]}, "structure_after_r2SCAN": {"cell_angstrom": [10.5, 10.5, 29.0], "elements": "Si O O Si O O O O O O O O O O Si O O O O Si O Si O Si O O O Si O O Si O Si Si O O O O O Si O O Si Si Si Si Si O O O O O O Si Si O O O Si Si Si Si O O O O O O Si Si O O O O Hf O O Hf Hf O O Hf O O O O O Hf Hf O O Hf Hf O O Hf O O O O O Hf O O O Hf Hf Hf O O Hf O O O Hf O O O O O O O O Hf O Hf Hf Hf Hf O O O O O O O O Hf Hf Hf Hf O O O Sn O O Sn Sn Sr Sr Sn O O O O O O O Sn O O O Sn O O", "tags": "1001111100110100100000001010110110011001000101000001100100111100111110012212212222211111122211212111212122211212122211221122112121112212122211111111111111111111111111", "positions_angstrom": [[5.567, 5.362, 9.865], [6.033, 1.217, 6.237], [3.886, 8.082, 8.552], [2.994, 5.387, 11.604], [1.148, 1.187, 11.83], [10.522, 6.71, 11.62], [10.229, 0.266, 9.821], [6.688, 4.221, 10.25], [4.447, 2.524, 7.963], [1.002, 2.716, 5.2], [3.353, 2.315, 12.729], [7.871, 2.118, 11.256], [8.086, 0.843, 7.922], [1.371, 7.913, 9.61], [3.244, 1.565, 8.493], [6.092, 9.52, 7.769], [1.555, 4.569, 11.496], [9.304, 9.105, 7.971], [6.905, 5.936, 5.965], [1.547, 9.244, 5.804], [5.449, 5.414, 8.216], [9.769, 4.477, 8.432], [0.288, 3.91, 7.332], [2.596, 6.413, 5.926], [6.311, 0.285, 12.194], [10.462, 9.365, 5.524], [7.838, 10.123, 10.147], [6.982, 0.121, 6.939], [1.315, 5.514, 14.195], [4.057, 4.988, 10.454], [2.14, 1.703, 5.814], [9.238, 4.377, 11.512], [2.801, 4.984, 14.466], [4.805, 9.402, 8.74], [7.857, 9.764, 5.87], [8.927, 3.33, 9.189], [2.613, 6.981, 11.633], [8.753, 5.523, 7.742], [1.642, 5.239, 5.328], [2.751, 1.384, 11.573], [5.622, 3.816, 6.064], [9.032, 7.354, 5.908], [8.516, 5.862, 6.178], [7.741, 0.528, 11.486], [4.952, 2.414, 6.412], [0.085, 0.052, 11.412], [9.152, 8.893, 6.336], [4.192, 6.049, 5.907], [2.104, 0.169, 5.262], [2.278, 7.878, 5.222], [9.487, 4.816, 5.317], [2.902, 1.906, 10.036], [0.799, 9.152, 11.777], [5.515, 5.344, 6.58], [2.284, 7.912, 8.304], [5.307, 9.456, 10.239], [2.138, 6.531, 7.482], [2.01, 1.713, 7.451], [8.905, 10.344, 8.943], [1.229, 7.72, 11.198], [0.09, 5.195, 11.071], [8.109, 3.549, 10.58], [3.814, 0.082, 8.33], [1.738, 9.137, 7.407], [0.155, 5.287, 9.482], [8.504, 7.61, 15.525], [3.651, 5.071, 13.07], [3.556, 10.493, 11.776], [5.03, 9.828, 11.768], [0.465, 4.179, 5.742], [3.65, 2.209, 5.465], [4.97, 8.565, 12.737], [7.5, 10.401, 23.328], [2.252, 3.39, 23.345], [5.697, 9.144, 18.498], [2.252, 10.395, 23.333], [4.695, 6.887, 23.394], [2.549, 8.532, 19.163], [6.124, 3.39, 21.854], [9.939, 3.394, 23.391], [7.499, 3.397, 23.321], [0.879, 10.395, 21.861], [9.941, 6.897, 23.385], [2.607, 8.579, 15.109], [9.171, 0.16, 12.295], [1.033, 10.174, 19.781], [5.547, 2.875, 14.713], [7.446, 1.599, 19.138], [8.988, 3.932, 17.264], [2.252, 6.897, 23.344], [4.695, 3.385, 23.389], [0.881, 3.396, 21.87], [1.834, 5.31, 19.251], [9.084, 0.37, 19.416], [10.264, 5.145, 21.576], [8.637, 9.182, 14.338], [2.288, 8.643, 21.381], [4.838, 10.661, 14.953], [8.199, 8.636, 18.241], [0.169, 2.731, 17.175], [7.536, 8.644, 21.376], [9.974, 9.117, 18.864], [10.263, 8.646, 21.57], [5.846, 2.873, 19.565], [2.291, 5.147, 21.388], [8.794, 8.645, 22.958], [3.544, 1.638, 22.966], [0.204, 1.618, 18.969], [6.187, 7.238, 18.946], [7.538, 5.153, 21.372], [6.394, 1.355, 15.894], [4.695, 10.387, 23.392], [3.335, 6.682, 19.215], [9.941, 10.395, 23.384], [8.791, 1.645, 22.955], [7.535, 1.646, 21.37], [10.54, 9.224, 14.713], [9.068, 5.872, 17.769], [10.263, 1.648, 21.571], [5.008, 1.638, 21.57], [7.554, 2.496, 17.07], [1.48, 5.036, 17.322], [5.013, 5.141, 21.579], [3.544, 8.637, 22.967], [0.904, 3.482, 19.771], [2.174, 3.118, 17.051], [8.791, 5.145, 22.958], [4.183, 1.668, 18.791], [6.126, 10.391, 21.859], [2.198, 1.494, 18.323], [3.852, 8.806, 17.501], [1.137, 8.453, 17.614], [2.288, 1.65, 21.382], [5.012, 8.639, 21.576], [5.898, 0.706, 17.765], [7.501, 6.896, 23.337], [10.43, 10.569, 17.402], [0.882, 6.896, 21.867], [6.13, 6.891, 21.864], [3.547, 5.138, 22.972], [7.559, 7.061, 17.166], [0.83, 7.112, 19.721], [3.987, 10.148, 19.406], [6.199, 8.703, 16.557], [6.337, 7.063, 12.628], [5.556, 7.043, 14.614], [2.015, 1.121, 15.509], [3.693, 1.803, 14.631], [5.767, 4.966, 14.904], [0.266, 6.726, 15.926], [5.209, 5.104, 18.694], [10.617, 3.604, 14.015], [8.986, 2.946, 19.118], [7.751, 0.301, 15.017], [9.451, 4.432, 15.38], [7.876, 8.246, 12.779], [6.03, 6.686, 10.664], [2.396, 3.44, 14.932], [6.485, 10.407, 19.885], [4.538, 8.631, 15.406], [6.708, 5.179, 13.194], [3.272, 3.736, 18.761], [6.685, 5.195, 16.655], [1.324, 9.868, 16.061], [4.141, 2.254, 16.794], [3.873, 5.308, 15.634]]}, "run_times": ["melt and quench of 2 cells with the learned potential PET-MAD, 64 runs (166 atoms): 2,169 to 5,450 s each on 4 vCPUs (AMD EPYC, Intel Xeon).", "r²SCAN relaxation, 127 runs (166 atoms): 110 to 1,096 s each on 16 vCPUs (AMD EPYC, Intel Xeon).", "HSE06 single point, 4 runs (166 atoms): 696 to 1,161 s each on 16 vCPUs (Intel Xeon)."]}